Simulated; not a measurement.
{"formula": "PdAu2Ga8", "space_group": "C2/m", "property": "relaxed structure and formation energy", "method": {"name": "r²SCAN", "program": "dft", "known_error": "On alloys and other crystals with few anions or none in our tests, it missed measured formation enthalpies by 0.05 eV per atom and volumes by 1.5% on average. Its competing phases and elements may have used any of our builds. Put on one zero, their energies agreed within 0.13 meV per atom in nine of ten, but about one magnetic run in fifty ended in another state."}, "notes": ["The values with spin–orbit coupling rest on a further run, with no atom moved. All the others leave it out.", "The hull is built from a list of measured and predicted phases of these elements, in the same method. Most of those were relaxed by a learned potential and then loosely by DFT, which in a few left the potential's cell as it was.", "In our tests the cohesive energies of 22 transition metals missed by 0.4 eV per atom on average, and a compound carries its elements' errors in proportion.", "The states at the Fermi level are averaged over about 0.1 eV.", "A label such as Ga1 counts that element's sites, in the structure's order.", "The formation energy is relative to fcc Pd (ferromagnetic in r²SCAN, unlike the real metal; the moments lower that metal by about 10 meV per Pd atom), fcc Au and α-Ga.", "Our list of phases has no other structure of this formula, so none was compared."], "values": {"formation_energy_eV_per_atom": -0.156, "energy_above_hull_meV_per_atom": 93, "cohesive_energy_eV_per_atom": 3.22, "band_gap_eV": 0.0, "states_at_fermi_level_per_eV_per_atom": 0.31, "unenhanced_sommerfeld_coefficient_mJ_per_K2_per_mol_of_atoms": 0.74, "density_g_per_cm3": 9.01, "volume_Å3_per_atom": 17.73, "magnetic_order": "none", "formation_energy_with_spin_orbit_eV_per_atom": -0.165, "band_gap_with_spin_orbit_eV": 0.0, "states_at_fermi_level_with_spin_orbit_per_eV_per_atom": 0.31, "dimensions_of_bonding": 3, "is_polar": false, "nearest_neighbours_Å": {"Ga–Ga": 2.52, "Pd–Ga": 2.53, "Au–Ga": 2.63}, "neighbours": {"Pd": "8 Ga (2 at 2.53, 4 at 2.56 and 2 at 2.68 Å) [cube]", "Au": "9 Ga at 2.63 to 3.06 Å", "Ga1": "1 Pd at 2.53 Å, 2 Au at 2.63 Å and 8 Ga at 2.66 to 3.32 Å", "Ga2": "7 Ga at 2.66 to 3.21 Å, 1 Pd at 2.68 Å and 2 Au at 2.69 Å", "Ga3": "4 Au (1 at 2.65, 2 at 2.75 and 1 at 3.06 Å) and 7 Ga (2 at 2.76, 3 at 3.21 and 2 at 3.32 Å)", "Ga4": "7 Ga (1 at 2.52 and 6 at 2.90 to 3.12 Å), 2 Pd at 2.56 Å and 1 Au at 2.84 Å"}, "shortest_distances_of_other_pairs_Å": {"Pd–Pd": 3.89, "Au–Au": 3.89}, "lowest_mixture_of_other_formulas": [{"formula": "AuGa2", "space_group": "Fm-3m", "share_of_atoms": 0.545, "formation_energy_eV_per_atom": -0.225, "structure_is_from": "the Materials Project"}, {"formula": "Pd3Ga7", "space_group": "Im-3m", "share_of_atoms": 0.303, "formation_energy_eV_per_atom": -0.418, "structure_is_from": "the Materials Project"}, {"formula": "Ga", "share_of_atoms": 0.151}], "energy_above_that_mixture_meV_per_atom": 93}, "structure": {"cell": {"a": 19.138, "b": 3.887, "c": 5.408, "beta": 104.1}, "sites": [["Pd", "2a", 0, 0, 0], ["Au", "4i", 0.3271, 0, 0.3224], ["Ga", "4i", 0.0981, 0, 0.4089], ["Ga", "4i", 0.1378, 0, 0.9709], ["Ga", "4i", 0.2774, 0, 0.7397], ["Ga", "4i", 0.4708, 0, 0.2648]], "relaxed_in": "r²SCAN", "before_relaxation": {"source": "a calculated one from the Alexandria database", "space_group": "C2/m", "cell": {"a": 19.428, "b": 3.995, "c": 5.447, "beta": 105.06}, "sites": [["Pd", "2a", 0, 0, 0], ["Au", "4i", 0.3273, 0, 0.319], ["Ga", "4i", 0.096, 0, 0.4219], ["Ga", "4i", 0.1394, 0, 0.9828], ["Ga", "4i", 0.2755, 0, 0.7332], ["Ga", "4i", 0.4708, 0, 0.2563]]}}, "notes_on_the_results": {"notes": ["DFT reaches this structure both by itself and after a learned potential has taken the relaxation's first steps. No distortion of lower symmetry was looked for, except any that an order of spins or orbitals brings, so the crystal may be unstable against one.", "No moments survive from a start with parallel spins."]}, "run_times": {"relaxation_and_ground_state": ["The learned potential PET-MAD, first guess at the structure, which DFT may not use (11 atoms): 17 s on 4 vCPUs (AMD EPYC).", "r²SCAN single point, 3 runs (11 atoms): from 18 s to 20 s (both of those: 48 k-points, spin-polarised) on 4 vCPUs (Intel Xeon), summing to 56 s.", "r²SCAN single point, 2 runs (11 atoms): 11 s (160 k-points, spin-polarised, light settings) and 19 s (480 k-points) on 16 vCPUs (Intel Xeon).", "r²SCAN relaxation, 3 runs (11 atoms): from 13 s (80 k-points, 6 steps) to 19 s (225 k-points, 7 steps) on 16 vCPUs, summing to 47 s.", "r²SCAN single point with band energies (11 atoms, 225 k-points, bands at 311 k-points): 11 s on 16 vCPUs (AMD EPYC).", "r²SCAN single point with density of states (11 atoms, 120 k-points, 960-point k-mesh for the density of states): 9 s on 16 vCPUs (AMD EPYC).", "r²SCAN+SOC single point with density of states (11 atoms, 120 k-points, 960-point k-mesh for the density of states): 29 s on 16 vCPUs (AMD EPYC).", "Together these used 38 vCPU-minutes."]}}